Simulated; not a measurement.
{"formula": "CuTiF6", "space_group": "P-1", "property": "magnetic ground state among collinear orders", "method": {"name": "r²SCAN+U (U = 3 eV on Cu and 1.4 eV on Ti)", "program": "dft", "known_error": "It can choose the wrong order, or give one to a crystal that really has none, and on three antiferromagnets of divalent Cu in our tests, r²SCAN with a U made the strongest coupling 1.3 to 1.9 times the measured one. Its competing phases and elements may have used one too. Put on one zero, their energies agreed within 0.13 meV per atom in nine of ten, but about one magnetic run in fifty ended in another state."}, "notes": ["The moments are spins alone, and a site's is that within a sphere whose radius is about 0.4 of its atom's shortest bond.", "A label such as F1 counts that element's sites, in the structure's order.", "In our tests on five chlorides and bromides, the gap in r²SCAN with a U was up to 1.5 eV too narrow. We have tested no fluoride, whose gap may be several eV too narrow."], "caution": "Some of these results are doubtful; see the notes after them.", "structure": {"cell": {"a": 5.006, "b": 5.098, "c": 5.302, "alpha": 62.53, "beta": 89.9, "gamma": 61.62}, "sites": [["Cu", "1a", 0, 0, 0], ["Ti", "1f", 0.5, 0, 0.5], ["F", "2i", 0.1439, 0.1121, 0.2507], ["F", "2i", 0.2498, 0.119, 0.7427], ["F", "2i", 0.3959, 0.4553, 0.2712]], "relaxed_in": "r²SCAN+U (U = 3 eV on Cu and 1.4 eV on Ti)", "starting_structure": "a calculated one from the Materials Project"}, "values": {"magnetic_order": "antiferromagnetic", "kind_of_order_is_decided_in_this_method": true, "net_moment_μB_per_formula_unit": 0.0, "site_moments_μB": {"Cu": [0.83, -0.83], "F1": [0.03, -0.03], "F2": [0.03, -0.03]}, "list_of_orders": [{"order": "the ground state's order (spins opposed in all of the Cu–Cu pairs at 5.01 Å, all at 5.10 Å and none at 5.30 Å)", "energy_meV_per_magnetic_atom": -1.2}, {"order": "spins opposed in all of the Cu–Cu pairs at 5.01 Å, none at 5.10 Å and none at 5.30 Å", "energy_meV_per_magnetic_atom": -1.2}, {"order": "spins opposed in none of the Cu–Cu pairs at 5.01 Å, none at 5.10 Å and all at 5.30 Å", "energy_meV_per_magnetic_atom": -1.0}, {"order": "spins opposed in none of the Cu–Cu pairs at 5.01 Å, all at 5.10 Å and all at 5.30 Å", "energy_meV_per_magnetic_atom": -0.9}, {"order": "parallel spins", "energy_meV_per_magnetic_atom": 0}]}, "ground_state": {"method": "r²SCAN+U", "program": "dft", "energy_above_hull_meV_per_atom": 0}, "notes_on_the_results": {"notes": ["By their coarse meshes of k-points, the list's energies can be several meV off.", "Spins are opposed in all of the Cu–Cu pairs at 5.01 Å and in all at 5.10 Å. The spins form alternating (110) layers, 4.1 Å apart.", "This is the lowest state found from nine collinear starts. The list's distances and energies, per Cu, are from rougher runs with fewer k-points, on the structure relaxed from parallel spins. With the full k-points, and relaxed only where that promised a gain, this state lies 1.2 meV per Cu below parallel spins. Relaxing this order promised next to no gain, so its structure is the one to which the parallel start relaxed. The list leaves out further states, from −0.3 up.", "The electrons with a U may settle in several states, and this is the lowest that a search found in this cell."]}}